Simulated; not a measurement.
{"formula": "SnO2", "crystal": "SnO2", "space_group": "P4_2/mnm", "property": "how much a point defect lowers the lattice thermal conductivity", "of": {"defect": "Y on Sn's site", "site": "2a (0, 0, 0)", "charge": -1, "unpaired_electrons": 0, "guest's_distance_from_that_site_in_r²SCAN_Å": 0.0, "masses_amu": {"Y": 88.9, "Sn": 118.7}, "1e20_per_cm3_as_percent_of_the_atoms": 0.12}, "series": ["Defects on Sn's site in SnO2, at a charge of −1, as scatterers of heat", "Y on Sn's site in SnO2, at each charge, as a scatterer of heat", "Y on Sn's site in different crystals, at a charge of −1, as a scatterer of heat"], "method": {"programs": "VASP 6.6.1 for the forces, phono3py 4.13 for three-phonon scattering and the Boltzmann equation, FourPhonon 1.3 for four-phonon scattering, and our own scripts for the sum over the three lowest branches, isotope scattering (by Tamura's formula), relaxations, force constants and T-matrix", "steps": ["The defect's spin and starting structure were taken from a separate search of ours in VASP, among several structures. By that search's energies in r²SCAN, set against HSE06's band edges, this is its stable charge for Fermi levels from 0.87 to 2.85 eV above the valence-band top, in a gap of 2.85 eV.", "It was relaxed in r²SCAN in supercells of 72 and 192 sites, and from r²SCAN's structure in HSE06 and in PBEsol in 72, each at that method's own lattice constants, in a uniform background charge. Its distances and stretching constants are given for the large supercell in r²SCAN, and for the small one in the other two.", "In each of those, force constants were calculated for the guest and its first neighbours, and for any far-moved or spin-bearing atoms and their neighbours, by moves of ±0.02 Å, with symmetry used for equivalent atoms. In r²SCAN's small supercell that was done for the nearest 9 atoms, out to about the second neighbours, and every method takes the outer ones' part from there. HSE06 and PBEsol take the change from the small supercell to the large one from r²SCAN. Further out, to about 9 Å, the change in the force constants comes from the defect's strain and the pure crystal's third-order constants.", "Each phonon's rate of scattering is the T-matrix's, which holds to all orders for one defect in an endless crystal (after Mingo and others, 2010). It's averaged over the defect's orientations, multiplied by the concentration, and added to the phonon's other rates. A rate that is given for a frequency is a weighted mean over the phonons within about 12% of it, each scaled to it as the fourth power (or within about 20% and as the square, for the pure crystal's). So near a sharp resonance it can be far from the rate at that very frequency. Mass and bonds interfere, so their separate parts don't add up to the whole. A resonance here is a frequency at which one scattering channel's phase shift rises through an odd multiple of π/2, where that channel scatters as strongly as it can. It may be sharp or very broad, and is counted only if the shift goes on by at least 0.1π before it falls back. The shifts are found with the crystal's spectrum smoothed over about 0.2% of its highest frequency, so a resonance that needs a sharper feature of that spectrum, such as a flat band's edge, isn't counted. In 200 tests on coarser grids of frequencies and wavevectors, 96% gave the same result within 3%. In the others the lowest resonance moved by up to 60%, or was found on only one grid.", "The pure crystal was relaxed in each method, at 0 K and with no thermal expansion. HSE06's was relaxed in r²SCAN with the hybrid's change in the forces and stress added, as found in a supercell of 72 atoms.", "Its harmonic force constants come from moving each atom by ±0.02 Å, in r²SCAN in a supercell of 192 atoms. HSE06's and PBEsol's are those, plus the method's own difference from r²SCAN in 72 atoms. Each supercell has one k-point, away from Γ, and a cutoff of 420 eV. The dipoles' long-range part has VASP's Born charges in PBEsol, and the electronic permittivity in r²SCAN from our DFT code. It's multiplied by 1.06 in HSE06 and 0.89 in PBEsol, as fitted to their distant force constants.", "Its third- and fourth-order constants were fitted to the forces in small, randomly shaken supercells, in r²SCAN and in PBEsol. HSE06 has no fit of its own. It takes r²SCAN's, with the third order multiplied by 1.00, the ratio of the two methods' cubic forces in one shaken supercell.", "The conductivity is the lattice's alone, with three-phonon, four-phonon and natural isotope scattering, and is a mean over directions unless one is named. Relaxation times were summed over a mesh of 7,225 wavevectors, except in the three lowest branches, which our own script summed over 6,000 distinct ones that crowd towards Γ. There the three- and four-phonon rates are interpolated, with the three-phonon ones near Γ calculated on meshes two and four times as fine. For longer waves than were calculated, both are taken to fall as the square of the frequency. What the full solution of the Boltzmann equation adds to the relaxation times' result was taken from a mesh of 1,053 wavevectors, and the tunnelling between branches was added."], "known_error": "This method missed our pass mark against measurements at 300 K. For 11 impurities that give few free carriers, r²SCAN's added thermal resistivity is typically off by a factor of 1.6, either way, where the mark was 1.5. The worst three are off by 2.5 to 3, and the conductivity itself typically by 22%. Of 21 pairs of their samples that differ clearly, 15 are in the right order. A twelfth impurity gave no result. No oxide is in that check. It's much worse for dopants that give free carriers. For five in Si, 3C-SiC and GaN, the measured added resistivity is typically four times r²SCAN's, and can be far more, probably because the carriers' own scattering is left out. So these values aren't those of a crystal with that many free carriers. The change in the force constants is cut off beyond the nearest atoms, in every method alike. Against r²SCAN's own forces for a frozen sound wave, on ten dopants, that put the bonds' part of the scattering off by about 10% in the middle of the acoustic band, and by a typical factor of 1.5 (2.7 at worst) at the lowest frequencies tested, either way. Against published calculations of 12 defects, r²SCAN's added resistivity is within 40% for nine. For three shallow dopants it's about two to four times smaller than theirs, which we haven't explained."}, "results": {"r²SCAN": {"mean_conductivity_at_300_K_without_free_carriers_W_per_m_K": {"pure": 47.4, "1e17 per cm³": 47.4, "1e18 per cm³": 47.3, "1e19 per cm³": 46.3, "1e20 per cm³": 40.3, "1e21 per cm³": 24.0}, "defects_per_cm3_that_lower_it_by": {"a tenth": 5.8e+19, "half": "over 1e21"}, "with_1e20_defects_per_cm3": {"fall_at_300_K_percent": 15, "added_thermal_resistivity_at_300_K_m_K_per_kW": 3.7, "conductivity_at_300_K_with_part_of_the_scattering_W_per_m_K": {"the change of mass alone": 46.0, "the change of the bonds alone": 39.0}, "other_conductivities_W_per_m_K": {"across c, at 300 K": {"pure": 41.5, "with_defects": 35.3}, "along c, at 300 K": {"pure": 59.2, "with_defects": 50.3}, "at 200 K": {"pure": 80.8, "with_defects": 63.3}, "at 400 K": {"pure": 33.2, "with_defects": 29.5}, "at 600 K": {"pure": 20.8, "with_defects": 19.2}, "with boundaries that limit free paths to 20 nm, at 300 K": {"pure": 12.1, "with_defects": 10.9}, "with boundaries that limit free paths to 100 nm, at 300 K": {"pure": 23.9, "with_defects": 20.3}, "with boundaries that limit free paths to 1000 nm, at 300 K": {"pure": 37.8, "with_defects": 31.4}}, "below_which_half_of_the_heat_is_carried_by_relaxation_times_at_300_K": {"frequency_THz": {"pure": 3.1}, "free_path_nm": {"pure": 80}}, "mean_scattering_rates_of_phonons_at_300_K_per_ns": {"1.5 THz": {"by_the_defects": 0.51, "by_their_mass_alone": 0.052, "by_their_bonds_alone": 0.73, "in_the_pure_crystal": 15}, "2 THz": {"by_the_defects": 3.8, "by_their_mass_alone": 0.19, "by_their_bonds_alone": 20, "in_the_pure_crystal": 26}, "3 THz": {"by_the_defects": 39, "by_their_mass_alone": 1.4, "by_their_bonds_alone": 37, "in_the_pure_crystal": 52}, "4 THz": {"by_the_defects": 31, "by_their_mass_alone": 8.8, "by_their_bonds_alone": 36, "in_the_pure_crystal": 90}, "6 THz": {"by_the_defects": 51, "by_their_mass_alone": 13, "by_their_bonds_alone": 53, "in_the_pure_crystal": 170}, "8 THz": {"by_the_defects": 55, "by_their_mass_alone": 8.2, "by_their_bonds_alone": 59, "in_the_pure_crystal": 230}}}, "lowest_resonance": {"frequency_THz": 2.6}, "the_guest's_neighbours": [{"to": "2 O", "distance_Å": 2.18, "stretching_constant_eV_per_Å2": 6.7}, {"to": "4 O", "distance_Å": 2.22, "stretching_constant_eV_per_Å2": 5.7}], "Sn's_neighbours_in_the_pure_crystal": [{"to": "6 O", "distance_Å": 2.07, "stretching_constant_eV_per_Å2": 7.8}], "principal_stiffnesses_against_moving_that_atom_alone_eV_per_Å2": {"Y": [11.5, 19.6, 23.6], "Sn in the pure crystal": [20.3, 25.1, 33.6]}}, "HSE06": {"mean_conductivity_at_300_K_without_free_carriers_W_per_m_K": {"pure": 47.9, "1e17 per cm³": 47.9, "1e18 per cm³": 47.8, "1e19 per cm³": 47.0, "1e20 per cm³": 41.4, "1e21 per cm³": 25.2}, "defects_per_cm3_that_lower_it_by": {"a tenth": 6.5e+19, "half": "over 1e21"}, "with_1e20_defects_per_cm3": {"fall_at_300_K_percent": 14, "added_thermal_resistivity_at_300_K_m_K_per_kW": 3.3, "conductivity_at_300_K_with_part_of_the_scattering_W_per_m_K": {"the change of mass alone": 46.6, "the change of the bonds alone": 40.0}, "other_conductivities_W_per_m_K": {"across c, at 300 K": {"pure": 41.7, "with_defects": 36.0}, "along c, at 300 K": {"pure": 60.4, "with_defects": 52.0}, "at 200 K": {"pure": 82.1, "with_defects": 65.5}, "at 400 K": {"pure": 33.6, "with_defects": 30.2}, "at 600 K": {"pure": 21.0, "with_defects": 19.6}, "with boundaries that limit free paths to 20 nm, at 300 K": {"pure": 12.4, "with_defects": 11.2}, "with boundaries that limit free paths to 100 nm, at 300 K": {"pure": 24.1, "with_defects": 20.7}, "with boundaries that limit free paths to 1000 nm, at 300 K": {"pure": 38.1, "with_defects": 32.2}}, "below_which_half_of_the_heat_is_carried_by_relaxation_times_at_300_K": {"frequency_THz": {"pure": 3.1}, "free_path_nm": {"pure": 83}}, "mean_scattering_rates_of_phonons_at_300_K_per_ns": {"1.5 THz": {"by_the_defects": 0.42, "by_their_mass_alone": 0.051, "by_their_bonds_alone": 0.55, "in_the_pure_crystal": 14}, "2 THz": {"by_the_defects": 2.0, "by_their_mass_alone": 0.18, "by_their_bonds_alone": 6.6, "in_the_pure_crystal": 25}, "3 THz": {"by_the_defects": 49, "by_their_mass_alone": 1.4, "by_their_bonds_alone": 43, "in_the_pure_crystal": 51}, "4 THz": {"by_the_defects": 28, "by_their_mass_alone": 8.8, "by_their_bonds_alone": 33, "in_the_pure_crystal": 90}, "6 THz": {"by_the_defects": 48, "by_their_mass_alone": 13, "by_their_bonds_alone": 49, "in_the_pure_crystal": 170}, "8 THz": {"by_the_defects": 65, "by_their_mass_alone": 7.6, "by_their_bonds_alone": 68, "in_the_pure_crystal": 220}}}, "lowest_resonance": {"frequency_THz": 2.9}, "the_guest's_neighbours": [{"to": "2 O", "distance_Å": 2.18, "stretching_constant_eV_per_Å2": 6.4}, {"to": "4 O", "distance_Å": 2.2, "stretching_constant_eV_per_Å2": 5.8}], "Sn's_neighbours_in_the_pure_crystal": [{"to": "6 O", "distance_Å": 2.06, "stretching_constant_eV_per_Å2": 7.6}], "principal_stiffnesses_against_moving_that_atom_alone_eV_per_Å2": {"Y": [11.9, 19.4, 23.9], "Sn in the pure crystal": [20.4, 24.5, 33.9]}}, "PBEsol": {"mean_conductivity_at_300_K_without_free_carriers_W_per_m_K": {"pure": 38.6, "1e17 per cm³": 38.6, "1e18 per cm³": 38.5, "1e19 per cm³": 37.9, "1e20 per cm³": 33.4, "1e21 per cm³": 20.3}, "defects_per_cm3_that_lower_it_by": {"a tenth": 6.7e+19, "half": "over 1e21"}, "with_1e20_defects_per_cm3": {"fall_at_300_K_percent": 14, "added_thermal_resistivity_at_300_K_m_K_per_kW": 4.1, "conductivity_at_300_K_with_part_of_the_scattering_W_per_m_K": {"the change of mass alone": 37.6, "the change of the bonds alone": 32.5}, "other_conductivities_W_per_m_K": {"across c, at 300 K": {"pure": 33.7, "with_defects": 29.2}, "along c, at 300 K": {"pure": 48.3, "with_defects": 41.7}, "at 200 K": {"pure": 65.4, "with_defects": 52.3}, "at 400 K": {"pure": 27.1, "with_defects": 24.3}, "at 600 K": {"pure": 16.9, "with_defects": 15.8}, "with boundaries that limit free paths to 20 nm, at 300 K": {"pure": 10.9, "with_defects": 9.92}, "with boundaries that limit free paths to 100 nm, at 300 K": {"pure": 20.7, "with_defects": 17.8}, "with boundaries that limit free paths to 1000 nm, at 300 K": {"pure": 31.4, "with_defects": 26.6}}, "below_which_half_of_the_heat_is_carried_by_relaxation_times_at_300_K": {"frequency_THz": {"pure": 3.0}, "free_path_nm": {"pure": 68}}, "mean_scattering_rates_of_phonons_at_300_K_per_ns": {"1.5 THz": {"by_the_defects": 0.63, "by_their_mass_alone": 0.062, "by_their_bonds_alone": 1.2, "in_the_pure_crystal": 19}, "2 THz": {"by_the_defects": 18, "by_their_mass_alone": 0.23, "by_their_bonds_alone": 70, "in_the_pure_crystal": 33}, "3 THz": {"by_the_defects": 34, "by_their_mass_alone": 2.4, "by_their_bonds_alone": 37, "in_the_pure_crystal": 65}, "4 THz": {"by_the_defects": 24, "by_their_mass_alone": 8.1, "by_their_bonds_alone": 29, "in_the_pure_crystal": 110}, "6 THz": {"by_the_defects": 66, "by_their_mass_alone": 7.2, "by_their_bonds_alone": 67, "in_the_pure_crystal": 170}, "8 THz": {"by_the_defects": 30, "by_their_mass_alone": 11, "by_their_bonds_alone": 35, "in_the_pure_crystal": 310}}}, "lowest_resonance": {"frequency_THz": 2.2}, "the_guest's_neighbours": [{"to": "2 O", "distance_Å": 2.18, "stretching_constant_eV_per_Å2": 6.3}, {"to": "4 O", "distance_Å": 2.2, "stretching_constant_eV_per_Å2": 5.7}], "Sn's_neighbours_in_the_pure_crystal": [{"to": "6 O", "distance_Å": 2.07, "stretching_constant_eV_per_Å2": 7.3}], "principal_stiffnesses_against_moving_that_atom_alone_eV_per_Å2": {"Y": [10.9, 18.3, 22.3], "Sn in the pure crystal": [18.6, 22.7, 31.2]}}}, "agreement": "At 300 K, 1e20 of these defects per cm³ lower the mean conductivity by 15% in r²SCAN, 14% in HSE06 and 14% in PBEsol. So the methods roughly agree on the added resistivity, whose largest value is 1.22 times the smallest. Beside that of the Sn that it replaces, the guest's mean stiffness is 31% lower in r²SCAN, 30% lower in HSE06 and 29% lower in PBEsol. In every method the change of the bonds alone scatters more than that of mass. The lowest resonance is at 2.6 THz in r²SCAN, 2.9 THz in HSE06 and 2.2 THz in PBEsol.", "structure": {"host": {"cell_in_Å": {"r²SCAN": {"a": 4.765, "c": 3.207}, "HSE06": {"a": 4.756, "c": 3.194}, "PBEsol": {"a": 4.772, "c": 3.216}}, "sites_in_r²SCAN": [["Sn", "2a", 0.0, 0.0, 0.0], ["O", "4f", 0.3058, 0.3058, 0.0]], "starting_structure": "a measured one from the Crystallography Open Database"}, "the_guest's_place_in_r²SCAN_as_fractions_of_the_cell": [0.0, 0.0, 0.0], "nearby_atoms_in_r²SCAN_in_Å_from_the_guest_with_x_along_a_and_y_in_the_plane_of_a_and_b": [["Y", 0.0, 0.0, 0.0], ["O", 1.54, 1.54, 0.0], ["O", -1.54, -1.54, 0.0], ["O", 0.97, -0.97, 1.75], ["O", -0.97, 0.97, 1.75], ["O", 0.97, -0.97, -1.75], ["O", -0.97, 0.97, -1.75], ["Sn", 0.0, 0.0, 3.24], ["Sn", 0.0, 0.0, -3.24]]}, "notes": {"on all the methods": ["These values are for this defect alone, spread at random, with no clusters or precipitates. The higher concentrations may be far more than the crystal can dissolve.", "A charged defect comes with free carriers or with other defects that balance its charge, and their own scattering is left out, as is any heat that carriers conduct. For a shallow dopant, the free carriers can scatter more than the dopant does.", "The charge's pull on the ions is included only within the supercell. In 16 tests in r²SCAN, carrying it on to 11 Å by Coulomb's law typically raised the added resistivity by about 10% (from −4 to +21%), so it's probably a little low here, unless other charges screen that pull. The rates at the lowest frequencies typically rose by half, and at most nearly threefold, while some others fell. In 56 more tests it moved the lowest resonance by over 10% in about a tenth, and at most by a factor of two.", "Spin–orbit coupling is left out.", "In r²SCAN, the added resistivity at 1e20 per cm³ changes by 1.8% without the finest mesh of wavevectors, by relaxation times, and by 2.2% if the second neighbours' own force constants come from the strain alone.", "The pure crystal's own force constants and scattering rates were calculated once beforehand, in 563 core-hours, which the runs below leave out.", "VASP prints its BRMIX warning once in a charged cell's first, rough run, since that starts from neutral atoms' density. That one is harmless."]}, "run_times": ["r²SCAN relaxation in VASP (72 atoms): 590 s on 16 vCPUs (AMD EPYC).", "r²SCAN force constants in VASP (72 atoms): 1,356 s on 16 vCPUs (AMD EPYC).", "the change in the force constants, and the supercell's stability, 4 runs: 1 to 3 s each on 4 vCPUs (AMD EPYC, Intel Xeon).", "r²SCAN relaxation in VASP (192 atoms): 1,524 s on 32 vCPUs (Intel Xeon).", "r²SCAN force constants in VASP, 3 runs (192 atoms): 3,832 to 4,170 s each on 32 vCPUs (AMD EPYC, Intel Xeon).", "the T-matrix, and the Boltzmann equation in phono3py, 3 runs: 220 to 319 s each on 16 vCPUs (AMD EPYC, Intel Xeon).", "the scattering's phase shifts, for any resonances, 3 runs: 77 to 101 s each on 16 vCPUs (AMD EPYC).", "HSE06 relaxation in VASP (72 atoms): 593 s on 32 vCPUs (AMD EPYC).", "HSE06 force constants in VASP, 3 runs (72 atoms): 1,430 to 1,745 s each on 32 vCPUs (AMD EPYC).", "PBEsol relaxation in VASP (72 atoms): 178 s on 16 vCPUs (AMD EPYC).", "PBEsol force constants in VASP (72 atoms): 966 s on 16 vCPUs (AMD EPYC)."]}